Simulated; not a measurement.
{"material": "amorphous SiO₂/largely crystalline HfO₂ with an oxide layer of 75% Nb and 25% La", "family": "dipole layers between amorphous silica and largely crystalline hafnia", "design": {"dopant": "Nb", "codopant": "La", "share": 25}, "added_cations_1e14_per_cm2": {"La": 1.81, "Nb": 5.44}, "method": "Learned potentials made this structure. NEP89 quenched the two films, and PET-MAD relaxed them, and then, with every mass set to 25 u, melted the middle of the stack at 5000 K, held it at 3200 K for 4.5 ps, cooled it to 1400 K in 9 ps and then to 100 K, and relaxed it. r²SCAN at 500 eV (PAW, Γ point, dipole correction) then relaxed it for up to 12 steps, towards 0.12 eV/Å. Atoms tagged 0 stayed where the potentials put them, and those tagged 2 moved as one body. The undoped stacks' and crystalline oxides' values were calculated beforehand in the DFT code, with the same PAW files. A threshold shift is the vacuum step of a blank, which is the same stack with a layer of HfO₂, less this stack's.", "check_against_measurements": "This method missed its check: for six elements, differences between mean shifts were 0.32 V off, where 0.25 was allowed and predicting no change gives 0.44. That supports a large change's direction, and not its size. The other quantities are unchecked. No measured shift was compared for Nb.", "limits": "There is no silicon channel, gate metal or fixed charge, and the layer was put at the interface by hand. The potentials have no explicit long-range electrostatics. PET-MAD's energies favour large dipoles more than r²SCAN's do, so it probably exaggerates differences between layers. The slab's free faces can set its gap. The melt's height is fixed by an assumed volume for each oxide, which the added thickness mostly repeats.", "note": "This is one small glass. Its step scatters from glass to glass by 0.6 to 1.2 V, depending on the layer, so only the mean of many is a prediction. A state's shares are as the DFT code divides it among the atoms, and another division would give other shares.", "zero_of_the_shifts": "The blank only adds HfO₂ to HfO₂, which should shift nothing, yet its vacuum step lies 0.26 ± 0.05 V from that of the stack with no layer, for an unknown cause. So the zero of these shifts is unsure by about that much, and those from the blank were mostly more negative than the measured ones. This layer's mean shift is negative from the blank and positive from the stack with no layer, so the calculation doesn't show which way it moves a threshold.", "threshold_shift_of_all_cells_V": {"mean": -0.256, "standard_error": 0.071, "cells": 127, "mean_from_the_stack_with_no_layer": 0.009}, "r2SCAN": {"vacuum_step_hafnia_less_silica_eV": -2.234, "slab_gap_eV": 2.865, "highest_filled_state_shares": {"Si": 0.04, "O": 0.95, "Hf": 0.0, "Nb": 0.01, "La": 0.0}, "lowest_empty_state_shares": {"Si": 0.01, "O": 0.3, "Hf": 0.0, "Nb": 0.68, "La": 0.01}, "threshold_shift_V": 0.618, "largest_force_left_eV_per_angstrom": 0.179, "dopants": {"La": {"effective_coordination_number": 4.64, "oxygen_bond_angstrom": 2.354, "share_of_its_oxygens_on_Si": 0.3, "share_of_its_oxygens_on_Hf": 0.5}, "Nb": {"effective_coordination_number": 4.33, "oxygen_bond_angstrom": 1.894, "share_of_its_oxygens_on_Si": 0.3, "share_of_its_oxygens_on_Hf": 0.35}}, "Si_O_Si_bridges": 44, "oxygens_on_one_Si": 9, "O_O_bonds": 0}, "structure_from_the_learned_potentials": {"cell_angstrom": [10.5, 10.5, 30.0], "elements": "Si O Si O O O O O O Si O O O O Si Si O Si O Si O O O O Si O Si Si O O Si O O Si Si Si O O O Si O Si O O O Si Si Si Si O O O O O O O O O O O Si Si O O Si O O Si O O O O Hf O O O O O O O O O O O Hf Hf Hf O Hf O O O O O Hf Hf O O Hf O Hf O O O Hf O O O O Hf Hf O O Hf O O O O Hf Hf O O Hf Hf O O Hf O O Hf O O O Hf Hf O O O Hf O Hf O Hf O O Nb O O O O O O O Nb O O O O Nb O O Nb La O Nb O La Nb O O", "tags": "11101010110010101110000110000110000010011010110111100110111000100001110011112122211211121222111221212222121122212221211121121112211112211221222211111111111111111111111111", "positions_angstrom": [[7.351, 0.582, 14.373], [10.373, 1.197, 10.473], [2.99, 9.68, 11.556], [9.895, 1.526, 6.356], [8.956, 0.217, 14.562], [2.95, 8.216, 5.634], [7.147, 1.891, 15.291], [3.954, 6.67, 9.059], [7.403, 5.942, 12.171], [0.218, 0.47, 11.878], [7.539, 0.433, 5.587], [5.524, 9.154, 5.559], [0.993, 7.03, 12.175], [8.316, 4.594, 7.999], [7.88, 9.917, 11.715], [4.426, 3.384, 8.882], [3.221, 2.635, 12.842], [7.194, 4.749, 9.16], [1.415, 9.953, 11.542], [0.412, 2.685, 6.899], [1.203, 8.597, 7.545], [1.874, 0.763, 8.523], [1.94, 2.366, 6.482], [7.056, 6.268, 9.715], [6.63, 7.158, 11.079], [10.326, 4.081, 6.334], [7.068, 9.426, 6.029], [8.041, 10.284, 8.629], [0.317, 2.795, 8.528], [5.804, 8.282, 10.06], [1.972, 2.259, 13.825], [9.375, 7.399, 7.579], [2.1, 6.208, 7.128], [9.219, 7.242, 5.962], [4.06, 9.236, 6.288], [2.875, 1.327, 7.333], [2.101, 2.396, 10.535], [3.12, 4.274, 8.553], [8.546, 5.795, 5.637], [8.426, 4.763, 11.66], [7.084, 0.419, 12.78], [1.636, 7.568, 6.355], [7.494, 8.367, 11.86], [5.764, 4.244, 8.528], [7.734, 3.908, 10.443], [3.481, 2.133, 11.334], [8.265, 1.59, 6.464], [4.418, 8.192, 9.292], [0.376, 6.588, 10.666], [4.572, 2.941, 10.461], [7.671, 10.363, 10.181], [0.289, 7.352, 5.429], [3.415, 0.221, 6.29], [9.754, 5.512, 11.018], [3.266, 8.799, 10.267], [9.588, 9.929, 8.293], [7.596, 8.46, 20.462], [3.847, 0.547, 11.483], [9.429, 10.069, 12.161], [7.849, 1.303, 8.043], [10.303, 8.498, 8.343], [2.657, 5.803, 8.603], [1.522, 5.926, 9.755], [7.112, 9.356, 7.661], [8.732, 4.411, 6.456], [4.313, 8.902, 7.84], [8.168, 8.371, 5.428], [1.03, 1.766, 9.513], [0.765, 1.466, 13.037], [10.404, 7.937, 9.881], [4.19, 2.051, 7.979], [7.878, 3.098, 5.963], [2.39, 1.948, 20.41], [1.404, 3.719, 14.285], [0.772, 8.516, 20.63], [6.737, 1.173, 18.583], [0.723, 4.261, 24.572], [8.711, 7.993, 15.858], [4.224, 4.262, 24.572], [0.724, 9.51, 24.572], [9.476, 1.852, 22.562], [4.247, 1.148, 20.819], [0.652, 3.19, 20.665], [7.724, 9.509, 24.571], [7.841, 9.912, 19.037], [4.217, 4.994, 18.982], [5.93, 7.327, 20.476], [4.226, 9.51, 24.572], [2.522, 7.504, 20.459], [5.975, 9.827, 22.752], [5.973, 1.854, 22.562], [9.476, 9.827, 22.751], [7.749, 3.208, 20.674], [9.506, 8.692, 18.847], [0.689, 4.671, 19.285], [2.474, 8.36, 24.143], [4.221, 7.07, 24.509], [0.693, 5.973, 20.906], [9.475, 3.11, 24.144], [7.731, 5.959, 20.937], [4.225, 5.695, 23.042], [7.727, 4.261, 24.572], [7.727, 7.068, 24.512], [4.226, 1.82, 24.519], [9.453, 7.296, 20.42], [2.474, 4.579, 22.753], [4.285, 8.436, 20.347], [3.139, 8.845, 12.995], [9.475, 4.574, 22.749], [5.975, 3.11, 24.145], [9.475, 8.359, 24.143], [7.751, 0.609, 20.875], [0.725, 7.068, 24.516], [4.226, 0.448, 23.046], [2.469, 7.106, 22.558], [4.187, 5.899, 20.848], [0.725, 1.819, 24.518], [1.113, 4.573, 17.301], [7.656, 4.644, 19.207], [0.669, 9.908, 19.107], [2.476, 1.857, 22.564], [0.631, 10.12, 16.902], [8.262, 2.033, 17.29], [2.475, 3.112, 24.147], [0.692, 0.659, 20.864], [6.357, 9.917, 15.052], [9.465, 2.072, 20.467], [5.976, 4.578, 22.754], [5.976, 7.103, 22.56], [6.096, 1.929, 20.403], [6.079, 6.058, 18.92], [2.468, 1.404, 15.1], [5.56, 3.581, 19.444], [7.726, 0.445, 23.045], [0.724, 5.697, 23.042], [7.357, 3.809, 17.313], [2.333, 6.169, 18.94], [7.725, 1.818, 24.514], [0.726, 0.447, 23.045], [6.418, 8.709, 17.94], [7.727, 5.694, 23.043], [9.478, 7.103, 22.56], [5.975, 8.36, 24.142], [2.476, 9.831, 22.755], [9.423, 5.837, 19.011], [6.917, 8.522, 16.177], [9.404, 3.311, 18.768], [3.185, 6.334, 13.997], [0.585, 8.978, 14.354], [5.205, 6.907, 12.011], [2.186, 0.84, 18.756], [2.181, 8.589, 18.414], [8.724, 3.819, 12.916], [0.267, 4.204, 15.71], [9.694, 2.705, 16.008], [9.466, 0.794, 18.854], [9.523, 5.411, 15.286], [1.428, 6.923, 15.655], [5.019, 6.328, 13.744], [8.252, 10.255, 16.921], [3.625, 8.482, 16.165], [9.836, 9.544, 15.704], [3.11, 0.143, 16.765], [3.969, 5.805, 17.086], [1.811, 7.669, 13.7], [2.76, 3.622, 19.368], [7.545, 4.258, 14.753], [2.67, 7.153, 17.031], [5.388, 4.61, 13.895], [6.143, 7.072, 15.186]]}, "structure_after_r2SCAN": {"cell_angstrom": [10.5, 10.5, 30.0], "elements": "Si O Si O O O O O O Si O O O O Si Si O Si O Si O O O O Si O Si Si O O Si O O Si Si Si O O O Si O Si O O O Si Si Si Si O O O O O O O O O O O Si Si O O Si O O Si O O O O Hf O O O O O O O O O O O Hf Hf Hf O Hf O O O O O Hf Hf O O Hf O Hf O O O Hf O O O O Hf Hf O O Hf O O O O Hf Hf O O Hf Hf O O Hf O O Hf O O O Hf Hf O O O Hf O Hf O Hf O O Nb O O O O O O O Nb O O O O Nb O O Nb La O Nb O La Nb O O", "tags": "11101010110010101110000110000110000010011010110111100110111000100001110011112122211211121222111221212222121122212221211121121112211112211221222211111111111111111111111111", "positions_angstrom": [[7.292, 0.194, 14.329], [10.361, 1.121, 10.421], [2.996, 9.632, 11.559], [9.895, 1.526, 6.356], [8.905, -0.15, 14.462], [2.95, 8.216, 5.634], [7.084, 1.453, 15.304], [3.954, 6.67, 9.059], [7.224, 5.901, 12.215], [0.19, 0.376, 11.814], [7.539, 0.433, 5.587], [5.524, 9.154, 5.559], [1.181, 6.959, 12.143], [8.316, 4.594, 7.999], [7.863, 9.833, 11.651], [4.426, 3.384, 8.882], [3.175, 2.54, 12.832], [7.198, 4.746, 9.15], [1.423, 9.895, 11.562], [0.412, 2.685, 6.899], [1.203, 8.597, 7.545], [1.874, 0.763, 8.523], [1.94, 2.366, 6.482], [7.074, 6.286, 9.659], [6.532, 7.21, 10.906], [10.326, 4.081, 6.334], [7.068, 9.426, 6.029], [8.041, 10.284, 8.629], [0.317, 2.795, 8.528], [5.809, 8.37, 9.932], [1.869, 2.192, 13.74], [9.375, 7.399, 7.579], [2.1, 6.208, 7.128], [9.219, 7.242, 5.962], [4.06, 9.236, 6.288], [2.875, 1.327, 7.333], [2.072, 2.372, 10.542], [3.12, 4.274, 8.553], [8.546, 5.795, 5.637], [8.384, 4.802, 11.723], [7.034, 0.264, 12.737], [1.636, 7.568, 6.355], [7.47, 8.281, 11.763], [5.764, 4.244, 8.528], [7.734, 3.964, 10.472], [3.464, 2.09, 11.312], [8.265, 1.59, 6.464], [4.377, 8.201, 9.267], [0.402, 6.6, 10.686], [4.55, 2.934, 10.462], [7.638, 10.367, 10.164], [0.289, 7.352, 5.429], [3.415, 0.221, 6.29], [9.671, 5.67, 11.148], [3.234, 8.773, 10.25], [9.588, 9.929, 8.293], [7.536, 7.978, 20.322], [3.844, 0.507, 11.44], [9.415, 9.947, 12.074], [7.849, 1.303, 8.043], [10.303, 8.498, 8.343], [2.657, 5.803, 8.603], [1.48, 5.878, 9.73], [7.112, 9.356, 7.661], [8.732, 4.411, 6.456], [4.313, 8.902, 7.84], [8.168, 8.371, 5.428], [1.017, 1.75, 9.502], [0.662, 1.379, 12.99], [10.435, 7.946, 9.886], [4.19, 2.051, 7.979], [7.878, 3.098, 5.963], [2.367, 1.446, 20.257], [1.247, 3.646, 14.123], [0.742, 8.037, 20.496], [6.729, 0.706, 18.467], [0.684, 3.789, 24.435], [8.774, 7.61, 15.642], [4.186, 3.79, 24.435], [0.685, 9.039, 24.436], [9.437, 1.38, 22.426], [4.213, 0.655, 20.7], [0.633, 2.696, 20.552], [7.686, 9.038, 24.435], [7.793, 9.427, 18.896], [4.178, 4.515, 18.855], [5.885, 6.839, 20.337], [4.187, 9.038, 24.435], [2.475, 7.012, 20.321], [5.936, 9.355, 22.616], [5.934, 1.382, 22.426], [9.437, 9.355, 22.615], [7.715, 2.72, 20.553], [9.459, 8.222, 18.738], [0.672, 4.182, 19.182], [2.435, 7.888, 24.006], [4.182, 6.598, 24.373], [0.668, 5.498, 20.781], [9.437, 2.638, 24.008], [7.687, 5.486, 20.814], [4.186, 5.223, 22.905], [7.688, 3.789, 24.436], [7.688, 6.596, 24.376], [4.187, 1.348, 24.382], [9.41, 6.827, 20.287], [2.435, 4.107, 22.617], [4.233, 7.938, 20.162], [3.226, 8.793, 12.969], [9.437, 4.102, 22.613], [5.936, 2.638, 24.009], [9.437, 7.887, 24.007], [7.72, 0.121, 20.752], [0.686, 6.596, 24.38], [4.187, -0.024, 22.91], [2.43, 6.634, 22.422], [4.153, 5.416, 20.72], [0.687, 1.348, 24.381], [1.093, 4.148, 17.203], [7.628, 4.162, 19.108], [0.628, 9.438, 18.979], [2.438, 1.386, 22.427], [0.469, 9.821, 16.846], [8.277, 1.553, 17.185], [2.436, 2.64, 24.01], [0.658, 0.176, 20.73], [6.332, 9.462, 14.89], [9.435, 1.59, 20.344], [5.937, 4.106, 22.617], [5.937, 6.631, 22.424], [6.058, 1.443, 20.264], [6.046, 5.559, 18.795], [2.32, 1.357, 15.046], [5.499, 3.092, 19.348], [7.687, -0.027, 22.908], [0.685, 5.225, 22.906], [7.298, 3.296, 17.267], [2.307, 5.675, 18.819], [7.686, 1.346, 24.378], [0.687, -0.025, 22.909], [6.423, 8.178, 17.775], [7.688, 5.222, 22.906], [9.439, 6.631, 22.424], [5.936, 7.888, 24.006], [2.437, 9.359, 22.618], [9.39, 5.364, 18.906], [6.968, 8.088, 16.022], [9.393, 2.842, 18.665], [3.52, 6.147, 13.749], [0.838, 8.71, 14.451], [5.101, 6.816, 11.68], [2.177, 0.322, 18.621], [2.044, 8.056, 18.182], [8.699, 3.849, 12.959], [0.156, 3.952, 15.632], [9.632, 2.387, 15.874], [9.421, 0.318, 18.737], [9.274, 5.077, 15.534], [1.43, 6.292, 15.41], [5.388, 5.968, 13.339], [8.193, 9.776, 16.79], [3.37, 7.99, 15.836], [9.856, 9.159, 15.516], [2.801, -0.282, 16.423], [3.948, 5.353, 16.967], [2.12, 7.393, 13.682], [2.723, 3.129, 19.238], [7.435, 3.811, 14.821], [2.585, 6.621, 16.85], [5.512, 4.216, 13.504], [6.269, 6.607, 15.003]]}, "run_times": ["melt and quench of 2 cells with the learned potential PET-MAD, 64 runs (170 atoms): 2,543 to 5,488 s each on 4 vCPUs (AMD EPYC, Intel Xeon).", "r²SCAN relaxation, 128 runs (170 atoms): 110 to 845 s each on 16 vCPUs (AMD EPYC, Intel Xeon).", "HSE06 single point, 4 runs (170 atoms): 463 to 545 s each on 16 vCPUs (AMD EPYC)."]}